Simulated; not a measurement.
{"formula": "Cs3BaCd2Cl9", "space_group": "P-3m1", "property": "orbital make-up of the electronic states", "method": {"name": "r²SCAN+rVV10, with Löwdin's projections of the states", "program": "our DFT code", "known_error": "In our tests on 61 crystals, our DFT code and VASP agreed within 0.05 eV on a centre and 1 point on a share nine times in ten, but another choice of orbitals often changes a share by 10 to 60% of itself, and typically moves a centre by 0.1 eV, or by 0.3 for an early metal's d and 0.7 for a metal's p."}, "notes": ["Our DFT code projects the states on free atoms' orbitals, made orthogonal by Löwdin's method, and our own script averages over energy, so counts and shares are approximate.", "A shell's centre is the mean energy of the middle 80% of its filled states, over all its element's atoms, and its marks are the means around their 10% and 90% points. Its count includes its share of the bonds, so a formally empty shell has one too.", "In our tests against measurement (in arXiv:1505.05245 and arXiv:2007.11150), r²SCAN put the d states of Zn and Cd 1.6 to 3.2 eV too high.", "Energies are from the valence-band top, and states are counted down to −17 eV. A shell may have gaps between its marks, so its centre is a mean and needn't be a level. Weight in a distant band can pull a mark far out, and the centre too.", "The shares of the highest filled and the lowest empty state are means over any states that are degenerate with them. Those within 0.3 eV can differ, since a flatter band nearby can outweigh that state.", "The empty d shell of Ba is projected on for the shares, and not for the counts.", "The empty d shell of Cs isn't projected on, so the other atoms' shares take in part of that weight.", "The d shell of Ba is wide enough to take in part of the neighbours' states, so its weight in the filled states can be too high.", "These states are calculated without spin–orbit coupling, which would split Ba 5p and Cs 5p.", "The remaining notes are on the crystal's structure and ground state.", "The gap of a halide in r²SCAN+rVV10 is typically 25 to 35% too narrow, by our tests."], "caution": "Some of these results are doubtful; see the notes after them.", "values": {"filled_shells": {"Cs 5p": {"electrons_per_atom": 6.0, "centre_eV": -6.09, "lower_mark_eV": -6.3, "upper_mark_eV": -5.9}, "Ba 5p": {"electrons_per_atom": 6.0, "centre_eV": -10.32, "lower_mark_eV": -11.2, "upper_mark_eV": -9.5}, "Cd 4d": {"electrons_per_atom": 10.0, "centre_eV": -6.39, "lower_mark_eV": -6.7, "upper_mark_eV": -5.8}, "Cl 3p": {"electrons_per_atom": 5.8, "centre_eV": -1.01, "lower_mark_eV": -2.6, "upper_mark_eV": -0.3}}, "shares_within_0.3_eV_of_the_valence_band_top_percent": {"Cl 3p": 94, "Cd 4d": 4, "the rest": 2}, "shares_within_0.3_eV_of_the_conduction_band_bottom_percent": {"Cl 3p": 13, "the rest": 87}, "shares_of_the_highest_filled_state_percent": {"Cl 3p": 90, "Cd 4d": 8, "the rest": 2}, "shares_of_the_lowest_empty_state_percent": {"Cl 3p": 10, "the rest": 90}}, "structure": {"cell": {"a": 7.595, "c": 9.692}, "sites": [["Cs", "1a", 0, 0, 0], ["Cs", "2d", "1/3", "2/3", 0.3031], ["Ba", "1b", 0, 0, 0.5], ["Cd", "2d", "1/3", "2/3", 0.848], ["Cl", "3e", 0.5, 0, 0], ["Cl", "6i", 0.174, 0.826, 0.6921]], "relaxed_in": "r²SCAN+rVV10", "starting_structure": "a calculated one from the Alexandria database"}, "ground_state": {"method": "r²SCAN+rVV10", "program": "our DFT code", "energy_above_hull_meV_per_atom": 46, "magnetic_order": "none"}, "notes_on_the_results": {"notes": ["The highest energy at which Cs 5p holds most of the states is −5.87 eV, and the next band begins 1.80 eV above that. The highest energy at which Ba 5p holds most of the states is −10.22 eV, and the next band begins 3.50 eV above that.", "The rest of the states lies in shells that aren't named, such as most elements' outer s, or in no orbital, as between the atoms. At the conduction-band bottom it is so large that the named shells are a poor description. Most metals' empty p shells aren't projected on, so their neighbours' counts and shares take in part of that weight."]}, "run_times": {"this_property": ["Our DFT code, r²SCAN+rVV10 single point with density of states, 2 runs (15 atoms, 48 k-points, 486-point k-mesh for the density of states): 46 to 67 s each on 16 vCPUs (Intel Xeon).", "Of these, the runs added for the analysis of the shells (methods run: r²SCAN+rVV10) used 12 vCPU-minutes.", "Of these, the runs added for the analysis of the band edges (methods run: r²SCAN+rVV10) used 18 vCPU-minutes.", "A calculation may also rest on runs that weren't added for it."]}}